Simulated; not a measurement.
{"material": "amorphous SiO₂/largely crystalline HfO₂ with an oxide layer of 75% Y and 25% B", "family": "dipole layers between amorphous silica and largely crystalline hafnia", "design": {"dopant": "Y", "codopant": "B", "share": 25}, "added_cations_1e14_per_cm2": {"B": 1.81, "Y": 5.44}, "method": "Learned potentials made this structure. NEP89 quenched the two films, and PET-MAD relaxed them, and then, with every mass set to 25 u, melted the middle of the stack at 5000 K, held it at 3200 K for 4.5 ps, cooled it to 1400 K in 9 ps and then to 100 K, and relaxed it. r²SCAN at 500 eV (PAW, Γ point, dipole correction) then relaxed it for up to 12 steps, towards 0.12 eV/Å. Atoms tagged 0 stayed where the potentials put them, and those tagged 2 moved as one body. The undoped stacks' and crystalline oxides' values were calculated beforehand in the DFT code, with the same PAW files. A threshold shift is the vacuum step of a blank, which is the same stack with a layer of HfO₂, less this stack's.", "check_against_measurements": "This method missed its check: for six elements, differences between mean shifts were 0.32 V off, where 0.25 was allowed and predicting no change gives 0.44. That supports a large change's direction, and not its size. The other quantities are unchecked. No measured shift was compared for B. Measured with Y alone, in other stacks: −0.14 V for 0.1 nm of its oxide, and −0.22 V for 0.7 nm (Zheng et al., IEEE Transactions on Electron Devices, 2022).", "limits": "There is no silicon channel, gate metal or fixed charge, and the layer was put at the interface by hand. The potentials have no explicit long-range electrostatics. PET-MAD's energies favour large dipoles more than r²SCAN's do, so it probably exaggerates differences between layers. The slab's free faces can set its gap. The melt's height is fixed by an assumed volume for each oxide, which the added thickness mostly repeats.", "note": "This is one small glass. Its step scatters from glass to glass by 0.6 to 1.2 V, depending on the layer, so only the mean of many is a prediction. A state's shares are as the DFT code divides it among the atoms, and another division would give other shares.", "zero_of_the_shifts": "The blank only adds HfO₂ to HfO₂, which should shift nothing, yet its vacuum step lies 0.26 ± 0.05 V from that of the stack with no layer, for an unknown cause. So the zero of these shifts is unsure by about that much, and those from the blank were mostly more negative than the measured ones.", "threshold_shift_of_all_cells_V": {"mean": -0.289, "standard_error": 0.069, "cells": 127, "mean_from_the_stack_with_no_layer": -0.021}, "r2SCAN": {"vacuum_step_hafnia_less_silica_eV": -0.653, "slab_gap_eV": 3.896, "highest_filled_state_shares": {"O": 0.95, "Si": 0.0, "Hf": 0.05, "Y": 0.0, "B": 0.0}, "lowest_empty_state_shares": {"O": 0.53, "Si": 0.03, "Hf": 0.29, "Y": 0.14, "B": 0.01}, "threshold_shift_V": -0.373, "largest_force_left_eV_per_angstrom": 1.679, "dopants": {"B": {"effective_coordination_number": 2.9, "oxygen_bond_angstrom": 1.372, "share_of_its_oxygens_on_Si": 0.4, "share_of_its_oxygens_on_Hf": 0.2}, "Y": {"effective_coordination_number": 5.43, "oxygen_bond_angstrom": 2.25, "share_of_its_oxygens_on_Si": 0.5, "share_of_its_oxygens_on_Hf": 0.62}}, "Si_O_Si_bridges": 40, "oxygens_on_one_Si": 16, "O_O_bonds": 0}, "structure_from_the_learned_potentials": {"cell_angstrom": [10.5, 10.5, 29.0], "elements": "O Si O Si O O O O O O Si O Si O O O O Si O Si O O O Si O O Si O O O O Si Si Si O O Si O Si O O O O O O O Si Si Si O Si O Si Si O Si O O O O Si O Si Si O O O O O O Si O O Hf O O O O O O O Hf O O Hf O O Hf Hf Hf Hf O O O O O Hf O O O O O Hf O Hf Hf Hf O Hf O Hf Hf O O O Hf O Hf Hf O O O O Hf O O O O O O Hf O O Hf O O Hf O O Hf Hf O O O Y O O O Y Y O B O O O Y Y O O O B O O Y", "tags": "10001100010110110101101110011001111100011100111000100111100001000000010011211212221112221112221121211221212112211211211221221222211222112112221111111111111111111111", "positions_angstrom": [[0.841, 2.43, 10.694], [8.499, 0.38, 6.409], [6.005, 5.307, 8.001], [9.253, 5.872, 6.944], [5.923, 2.137, 11.792], [6.993, 3.59, 9.779], [2.183, 1.842, 8.19], [8.112, 10.235, 7.852], [0.698, 2.908, 6.269], [6.265, 9.111, 9.487], [9.8, 2.844, 7.116], [8.56, 5.545, 10.41], [0.938, 1.605, 9.265], [5.594, 0.103, 7.382], [3.141, 3.187, 11.927], [7.153, 9.771, 11.988], [1.512, 9.627, 7.858], [7.002, 8.633, 10.872], [10.091, 1.973, 8.453], [9.264, 6.895, 9.83], [4.504, 4.224, 9.915], [7.318, 10.379, 5.397], [7.008, 1.07, 9.649], [3.678, 4.562, 11.283], [7.025, 4.803, 12.677], [7.854, 5.862, 6.111], [1.434, 7.113, 6.094], [8.332, 7.267, 13.984], [2.62, 8.127, 9.858], [1.994, 0.681, 5.829], [9.397, 4.352, 7.482], [9.434, 6.056, 14.044], [0.701, 0.976, 11.545], [2.447, 2.286, 13.1], [8.743, 6.842, 16.853], [6.217, 7.383, 11.515], [5.011, 2.874, 6.194], [5.503, 6.865, 5.894], [4.252, 7.87, 5.901], [8.525, 8.175, 10.455], [1.83, 7.605, 12.416], [0.792, 0.167, 10.107], [9.069, 6.907, 8.207], [4.816, 9.271, 5.185], [0.307, 6.929, 10.313], [2.545, 5.638, 10.869], [8.31, 4.629, 11.698], [2.5, 8.381, 8.25], [2.096, 2.129, 6.585], [8.59, 2.023, 6.386], [1.82, 7.083, 10.85], [5.71, 4.23, 5.613], [5.738, 3.947, 8.877], [0.132, 1.008, 16.557], [9.416, 1.138, 15.484], [7.082, 2.264, 10.728], [2.049, 0.84, 12.437], [1.685, 7.072, 7.714], [0.053, 6.23, 5.976], [9.991, 10.393, 6.103], [1.025, 9.971, 6.328], [9.562, 5.037, 12.718], [6.66, 10.376, 8.564], [6.28, 5.552, 6.4], [3.852, 8.416, 7.368], [5.303, 1.534, 5.312], [3.381, 3.003, 6.16], [5.571, 2.79, 7.738], [1.128, 8.597, 5.5], [9.925, 0.804, 12.525], [5.718, 0.02, 5.759], [2.946, 6.941, 5.409], [1.153, 10.322, 20.164], [8.486, 4.779, 17.082], [6.482, 9.203, 21.995], [7.958, 2.84, 17.08], [10.129, 4.854, 18.22], [6.479, 3.956, 21.996], [6.24, 7.945, 17.805], [8.232, 3.63, 23.807], [8.232, 8.882, 23.808], [4.73, 5.071, 22.29], [0.442, 7.921, 18.811], [9.184, 4.817, 15.128], [7.16, 1.264, 16.19], [9.98, 9.204, 21.991], [1.238, 1.188, 23.754], [8.23, 10.319, 22.281], [9.863, 9.538, 19.501], [2.687, 1.102, 19.674], [5.825, 6.497, 13.218], [9.984, 1.23, 21.8], [4.732, 1.188, 23.754], [2.978, 3.958, 21.997], [0.4, 6.782, 14.203], [7.359, 1.709, 14.187], [4.732, 10.318, 22.282], [3.175, 7.681, 18.063], [1.229, 3.628, 23.815], [6.021, 2.779, 19.392], [3.892, 9.282, 15.904], [6.481, 6.481, 21.805], [2.98, 7.734, 23.386], [8.494, 7.887, 19.693], [2.98, 2.481, 23.382], [1.426, 3.756, 18.447], [9.981, 2.484, 23.382], [6.014, 0.27, 17.785], [7.201, 7.659, 16.05], [1.226, 8.881, 23.809], [1.231, 5.069, 22.289], [9.927, 6.342, 19.671], [3.229, 2.372, 18.076], [2.983, 1.234, 21.794], [2.935, 10.276, 18.098], [3.218, 6.396, 19.624], [4.726, 3.628, 23.81], [6.647, 6.68, 19.588], [4.654, 9.075, 18.383], [9.984, 3.953, 21.996], [8.224, 1.191, 23.752], [6.234, 6.14, 15.185], [1.237, 6.441, 23.758], [1.229, 10.32, 22.281], [8.2, 5.372, 20.176], [2.985, 6.484, 21.802], [2.979, 9.209, 22.0], [9.98, 6.48, 21.805], [8.232, 6.44, 23.76], [8.225, 0.09, 20.091], [6.445, 0.993, 19.669], [6.479, 1.231, 21.796], [4.732, 8.878, 23.808], [6.482, 7.732, 23.386], [1.435, 2.613, 19.965], [4.864, 5.304, 20.024], [9.981, 7.736, 23.384], [4.649, 0.081, 20.073], [6.738, 5.348, 17.97], [6.479, 2.483, 23.38], [8.233, 5.07, 22.287], [4.731, 6.438, 23.764], [4.866, 7.842, 19.948], [3.009, 4.99, 18.136], [8.347, 10.109, 13.61], [10.17, 10.378, 17.703], [1.415, 0.265, 15.883], [8.447, 2.956, 11.563], [1.626, 8.796, 17.014], [5.584, 3.002, 13.638], [0.579, 2.449, 17.128], [1.521, 7.423, 13.728], [1.135, 2.939, 13.746], [7.376, 9.658, 15.537], [3.616, 2.033, 14.194], [9.556, 2.777, 13.814], [5.025, 3.903, 17.982], [4.491, 5.135, 12.6], [1.32, 5.473, 20.101], [4.606, 7.947, 14.0], [3.692, 8.425, 14.839], [5.445, 2.366, 16.042], [2.307, 7.982, 14.757], [3.519, 1.076, 16.232]]}, "structure_after_r2SCAN": {"cell_angstrom": [10.5, 10.5, 29.0], "elements": "O Si O Si O O O O O O Si O Si O O O O Si O Si O O O Si O O Si O O O O Si Si Si O O Si O Si O O O O O O O Si Si Si O Si O Si Si O Si O O O O Si O Si Si O O O O O O Si O O Hf O O O O O O O Hf O O Hf O O Hf Hf Hf Hf O O O O O Hf O O O O O Hf O Hf Hf Hf O Hf O Hf Hf O O O Hf O Hf Hf O O O O Hf O O O O O O Hf O O Hf O O Hf O O Hf Hf O O O Y O O O Y Y O B O O O Y Y O O O B O O Y", "tags": "10001100010110110101101110011001111100011100111000100111100001000000010011211212221112221112221121211221212112211211211221221222211222112112221111111111111111111111", "positions_angstrom": [[0.852, 2.316, 10.724], [8.499, 0.38, 6.409], [6.005, 5.307, 8.001], [9.253, 5.872, 6.944], [6.005, 2.1, 11.718], [7.039, 3.594, 9.724], [2.183, 1.842, 8.19], [8.112, 10.235, 7.852], [0.698, 2.908, 6.269], [6.321, 9.078, 9.454], [9.8, 2.844, 7.116], [8.742, 5.476, 10.392], [0.944, 1.581, 9.242], [5.594, 0.103, 7.382], [3.106, 3.14, 11.666], [7.126, 9.501, 12.038], [1.512, 9.627, 7.858], [7.06, 8.506, 10.789], [10.091, 1.973, 8.453], [9.355, 6.861, 9.802], [4.543, 4.28, 9.888], [7.318, 10.379, 5.397], [7.073, 1.049, 9.631], [3.741, 4.539, 11.263], [7.204, 4.819, 12.651], [7.854, 5.862, 6.111], [1.434, 7.113, 6.094], [9.138, 7.156, 14.129], [2.642, 8.165, 9.85], [1.994, 0.681, 5.829], [9.397, 4.352, 7.482], [9.929, 5.747, 14.093], [0.965, 0.818, 11.502], [2.717, 2.254, 12.965], [9.363, 6.581, 17.005], [6.318, 7.156, 11.24], [5.011, 2.874, 6.194], [5.503, 6.865, 5.894], [4.252, 7.87, 5.901], [8.629, 8.134, 10.462], [1.657, 7.676, 12.356], [0.954, 0.101, 10.027], [9.069, 6.907, 8.207], [4.816, 9.271, 5.185], [0.408, 6.865, 10.202], [2.697, 5.739, 10.939], [8.462, 4.587, 11.677], [2.5, 8.381, 8.25], [2.096, 2.129, 6.585], [8.59, 2.023, 6.386], [1.867, 7.108, 10.834], [5.71, 4.23, 5.613], [5.738, 3.947, 8.877], [0.654, 1.182, 16.384], [9.83, 1.31, 15.416], [7.152, 2.273, 10.662], [2.354, 0.762, 12.33], [1.685, 7.072, 7.714], [0.053, 6.23, 5.976], [9.991, 10.393, 6.103], [1.025, 9.971, 6.328], [9.757, 4.855, 12.692], [6.66, 10.376, 8.564], [6.28, 5.552, 6.4], [3.852, 8.416, 7.368], [5.303, 1.534, 5.312], [3.381, 3.003, 6.16], [5.571, 2.79, 7.738], [1.128, 8.597, 5.5], [10.2, 0.6, 12.472], [5.718, 0.02, 5.759], [2.946, 6.941, 5.409], [1.989, 10.492, 19.726], [9.082, 4.483, 17.221], [7.274, 9.324, 21.562], [8.258, 2.489, 17.646], [10.88, 4.89, 17.979], [7.272, 4.077, 21.563], [6.966, 7.993, 17.598], [9.024, 3.751, 23.374], [9.024, 9.002, 23.375], [5.522, 5.191, 21.857], [1.206, 8.082, 18.483], [9.487, 4.542, 15.163], [7.78, 1.193, 16.052], [10.773, 9.325, 21.558], [2.03, 1.308, 23.322], [9.022, 10.44, 21.848], [10.568, 9.665, 19.252], [3.53, 1.293, 19.273], [5.814, 6.513, 12.998], [10.776, 1.35, 21.367], [5.524, 1.308, 23.321], [3.77, 4.078, 21.564], [1.014, 6.148, 14.136], [7.794, 1.57, 13.997], [5.524, 10.438, 21.849], [3.905, 7.838, 17.726], [2.021, 3.748, 23.382], [5.663, 2.714, 19.305], [4.139, 9.379, 15.237], [7.273, 6.601, 21.372], [3.772, 7.854, 22.953], [9.25, 8.032, 19.457], [3.772, 2.602, 22.949], [2.117, 3.844, 18.137], [10.773, 2.604, 22.95], [6.647, 0.264, 17.474], [7.978, 7.536, 15.915], [2.019, 9.002, 23.376], [2.023, 5.189, 21.856], [10.653, 6.516, 19.202], [3.615, 2.497, 17.456], [3.776, 1.355, 21.361], [3.79, 10.401, 17.729], [3.918, 6.518, 19.233], [5.519, 3.749, 23.377], [7.315, 6.696, 19.207], [5.407, 9.16, 18.198], [10.776, 4.074, 21.563], [9.016, 1.312, 23.319], [6.572, 6.641, 14.832], [2.029, 6.561, 23.325], [2.022, 10.441, 21.848], [8.906, 5.387, 19.624], [3.778, 6.604, 21.369], [3.772, 9.329, 21.567], [10.773, 6.6, 21.372], [9.025, 6.56, 23.327], [8.936, 0.274, 19.683], [7.146, 1.308, 19.236], [7.271, 1.351, 21.363], [5.524, 8.998, 23.375], [7.274, 7.852, 22.954], [2.28, 2.762, 19.688], [5.616, 5.472, 19.605], [10.773, 7.857, 22.951], [5.502, 0.121, 19.726], [7.254, 5.29, 17.52], [7.271, 2.603, 22.947], [9.025, 5.19, 21.854], [5.523, 6.558, 23.331], [5.565, 7.93, 19.714], [3.68, 5.126, 17.745], [8.626, 9.88, 13.376], [10.796, 10.428, 17.402], [1.964, 0.554, 15.667], [8.54, 2.915, 11.463], [2.292, 9.032, 16.771], [6.031, 3.011, 13.588], [0.832, 2.643, 17.031], [1.676, 7.241, 13.66], [1.403, 2.816, 13.674], [8.079, 9.543, 15.454], [4.0, 2.191, 13.947], [9.829, 2.617, 13.564], [5.508, 3.95, 17.592], [4.62, 4.94, 12.594], [2.06, 5.61, 19.714], [4.41, 7.849, 13.365], [3.724, 8.473, 14.342], [6.067, 2.433, 15.787], [2.357, 7.984, 14.61], [4.138, 1.096, 15.836]]}, "run_times": ["melt and quench of 2 cells with the learned potential PET-MAD, 64 runs (164 atoms): 1,966 to 5,581 s each on 4 vCPUs (AMD EPYC, Intel Xeon).", "r²SCAN relaxation, 127 runs (164 atoms): 121 to 955 s each on 16 vCPUs (AMD EPYC, Intel Xeon).", "HSE06 single point, 4 runs (164 atoms): 541 to 671 s each on 16 vCPUs (AMD EPYC)."]}